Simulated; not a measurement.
{"formula": "BaCa5Te6", "space_group": "C2/m", "property": "point defect", "of": {"defect": "interstitial H"}, "method": {"name": "HSE06 supercell at one k-point, with the atoms held where r²SCAN+rVV10 left them after a search in PBEsol, and corrected for its size", "program": "VASP 6.6.1, with our DFT code for the band gap and the permittivities, and pydefect 0.10.1 for the correction", "known_error": "Hydrogen's levels were 0.09 eV from measured ones on average in eight semiconductors."}, "notes": ["Charges from +1 to −1 were calculated, in a supercell of 48 atoms whose images lie 12.1 Å apart. There, at one mean-value k-point, away from Γ, VASP relaxed twelve defect structures with PBEsol, and then, with r²SCAN+rVV10, the best at each charge that the defect held. A relaxation stops, often at its first step in the second functional, once it is predicted to gain under 4 meV more in the first or 8 meV in the second, and that gain is counted. One that runs out of steps may have up to 50 meV left. The size correction (after Kumagai and Oba) uses a static permittivity of 11.7 to 12.0 by axis.", "Only its likeliest places were calculated, so a lower one may have been missed. Only the nearest neighbours are listed, so longer bonds may be left out.", "The remaining notes are on the crystal's structure and ground state.", "The gap in r²SCAN+rVV10 is typically 20 to 30% too narrow, by our tests.", "With spin–orbit coupling a gap in r²SCAN+rVV10 is usually too narrow, so it needn't be nearer the real one than the gap without."], "structure": {"cell": {"a": 7.926, "b": 13.724, "c": 7.918, "beta": 109.57}, "sites": [["Ba", "2a", 0, 0, 0], ["Ca", "2d", 0, 0.5, 0.5], ["Ca", "4g", 0, 0.3323, 0], ["Ca", "4h", 0, 0.1632, 0.5], ["Te", "4i", 0.2622, 0, 0.7416], ["Te", "8j", 0.2391, 0.3257, 0.7414]], "relaxed_in": "r²SCAN+rVV10", "starting_structure": "a calculated one from the Alexandria database"}, "values": {"host_band_gap_eV": 2.26, "stable_charges": [1, -1], "transition_levels": [{"charges": "+1/-1", "above_valence_band_eV": 1.14, "below_conduction_band_eV": 1.12}]}, "ground_state": {"method": "r²SCAN+rVV10", "program": "our DFT code", "energy_above_hull_meV_per_atom": 25, "magnetic_order": "none"}, "notes_on_the_results": {"notes": ["VASP then ran HSE06 on four of the defect's structures and on the perfect cell, with the atoms held. Those are the states that were stable in r²SCAN or might become so, and the hybrid hasn't tested any other charge. The valence-band top is the perfect cell's highest level, moved by r²SCAN's step from its k-point to the true top, and the gap of 2.3 eV is HSE06's by our DFT code. These values leave out spin–orbit coupling, which narrows the ground state's gap by 0.26 eV.", "As the Fermi level rises through the gap, the defect's charge goes from +1 to −1. (+1/−1) lies 1.14 eV above the valence-band top and 1.12 eV below the conduction-band bottom. It takes more than one electron at once (negative U), and there the charge 0 lies 0.43 eV higher.", "Counting from the valence-band top, the study from r²SCAN+rVV10's energies, in the same gap, has (+1/−1) at 1.06 eV.", "At a charge of +1, it has 1 Te at 1.73 Å. At a charge of −1, it has 3 Ca at 2.39 to 2.49 Å and 1 Ba at 2.63 Å."]}, "run_times": {"this_property": ["Our DFT code, r²SCAN single point, 2 runs (12 atoms): 14 s (3×3×3 k-mesh) and 36 s (96 k-points) on 4 vCPUs (AMD EPYC).", "Our DFT code, r²SCAN single point with band energies, 2 runs (12 atoms, 3×3×3 k-mesh): 14 s (bands at 52 k-points) and 16 s (bands at 80 k-points) on 16 vCPUs (AMD EPYC).", "Our DFT code, r²SCAN single point with band energies (12 atoms, 3×3×3 k-mesh, bands at 26 k-points): 26 s on 4 vCPUs (AMD EPYC).", "Our DFT code, HSE06 single point with band energies, 2 runs (12 atoms, 3×3×3 k-mesh): 2.3 min (bands at 1 k-point) and 3.0 min (bands at 3 k-points) on 16 vCPUs (Intel Xeon).", "Our DFT code, r²SCAN single point with band energies (12 atoms, 60 k-points, bands at 4 k-points): 8 s on 4 vCPUs (AMD EPYC).", "Our DFT code, r²SCAN DFPT Γ-point phonons, permittivity and Born charges with their ground state (12 atoms, 36 k-points, further k-points of its own for the field's response): 2.3 min on 16 vCPUs (Intel Xeon).", "pydefect, finite-size charge corrections, 20 runs: 1 to 3 s each on 4 vCPUs, summing to 34 s.", "Its runs, timed or not, include those on the perfect crystal, and the semilocal search for the defect's structures."]}}